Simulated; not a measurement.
{"formula": "NiPdCu3", "space_group": "P-1", "property": "relaxed structure and formation energy", "method": {"name": "r²SCAN", "program": "dft", "known_error": "On magnetic metals in our tests, it missed measured formation enthalpies by 0.08 eV per atom and volumes by 2% on average. Its competing phases and elements may have used any of our builds. Put on one zero, their energies agreed within 0.13 meV per atom in nine of ten, but about one magnetic run in fifty ended in another state."}, "notes": ["A learned potential took the relaxation's first steps, and DFT finished it. No distortion of lower symmetry was looked for, except any that an order of spins or orbitals brings, so the crystal may be unstable against one.", "The hull is built from a list of measured and predicted phases of these elements, in the same method. Most of those were relaxed by a learned potential and then loosely by DFT, which in a few left the potential's cell as it was.", "In our tests the cohesive energies of 22 transition metals missed by 0.4 eV per atom on average, and a compound carries its elements' errors in proportion.", "The states at the Fermi level are averaged over about 0.1 eV.", "A label such as Cu1 counts that element's sites, in the structure's order.", "The formation energy is relative to ferromagnetic fcc Ni, fcc Pd (ferromagnetic in r²SCAN, unlike the real metal; the moments lower that metal by about 10 meV per Pd atom) and fcc Cu.", "Our list of phases has no other structure of this formula, so none was compared."], "caution": "Some of these results are doubtful; see the notes after them.", "structure": {"cell": {"a": 4.431, "b": 5.148, "c": 5.731, "alpha": 103.06, "beta": 97.8, "gamma": 105.81}, "sites": [["Ni", "2i", 0.1026, 0.452, 0.1863], ["Pd", "2i", 0.2831, 0.8423, 0.6008], ["Cu", "2i", 0.1048, 0.9473, 0.1888], ["Cu", "2i", 0.309, 0.3548, 0.6066], ["Cu", "2i", 0.5001, 0.7436, 0.9993]], "relaxed_in": "r²SCAN", "before_relaxation": {"source": "a calculated one from the Alexandria database", "space_group": "P-1", "cell": {"a": 4.495, "b": 5.222, "c": 5.788, "alpha": 103.08, "beta": 97.65, "gamma": 105.95}, "sites": [["Ni", "2i", 0.1029, 0.4523, 0.1872], ["Pd", "2i", 0.2847, 0.8427, 0.6014], ["Cu", "2i", 0.1041, 0.9469, 0.1892], ["Cu", "2i", 0.3075, 0.3542, 0.6053], ["Cu", "2i", 0.4997, 0.7432, 0.9992]]}}, "values": {"formation_energy_eV_per_atom": -0.015, "energy_above_hull_meV_per_atom": 66, "cohesive_energy_eV_per_atom": 4.1, "band_gap_eV": 0.0, "states_at_fermi_level_per_eV_per_atom": 0.48, "unenhanced_sommerfeld_coefficient_mJ_per_K2_per_mol_of_atoms": 1.14, "density_g_per_cm3": 9.86, "volume_Å3_per_atom": 11.98, "magnetic_order": "antiferromagnetic", "kind_of_order_is_decided_in_this_method": false, "net_moment_μB_per_formula_unit": 0.0, "dimensions_of_bonding": 3, "is_polar": false, "nearest_neighbours_Å": {"Ni–Ni": 2.41, "Cu–Cu": 2.47, "Ni–Cu": 2.48, "Pd–Cu": 2.55}, "neighbours": {"Ni": "1 Ni at 2.41 Å, 9 Cu at 2.48 to 2.66 Å and 2 Pd at 2.59 and 2.60 Å [cuboctahedron]", "Pd": "9 Cu at 2.55 to 2.63 Å, 2 Ni at 2.59 and 2.60 Å and 1 Pd at 2.72 Å [cuboctahedron]", "Cu1": "6 Cu at 2.47 to 2.66 Å, 3 Ni (1 at 2.48, 1 at 2.54 and 1 at 2.60 Å) and 3 Pd (1 at 2.56, 1 at 2.61 and 1 at 2.63 Å) [cuboctahedron]", "Cu2": "5 Cu at 2.51 to 2.66 Å, 3 Ni (1 at 2.53, 1 at 2.60 and 1 at 2.66 Å) and 4 Pd (2 at 2.55 and 2 at 2.60 Å) [cuboctahedron]", "Cu3": "3 Ni (1 at 2.50, 1 at 2.51 and 1 at 2.56 Å), 7 Cu at 2.51 to 2.64 Å and 2 Pd at 2.57 and 2.61 Å [cuboctahedron]"}, "lowest_mixture_of_other_formulas": [{"formula": "PdCu3", "space_group": "P4/mmm", "share_of_atoms": 0.8, "formation_energy_eV_per_atom": -0.102, "structure_is_from": "the Materials Project"}, {"formula": "Ni", "share_of_atoms": 0.2}], "energy_above_that_mixture_meV_per_atom": 66}, "notes_on_the_results": {"notes": ["The magnetic order is undecided, since the lowest states are too close to rank with confidence. Only some starts reach its moments, and DFT often gives such a metal moments that the real one lacks, so this one's may not be real."]}, "run_times": {"relaxation_and_ground_state": ["The learned potential PET-OMat, first guess at the structure, which DFT may not use (10 atoms): 7 s on 4 vCPUs (Intel Xeon).", "r²SCAN single point (10 atoms, 80 k-points, spin-polarised): 32 s on 4 vCPUs (Intel Xeon).", "r²SCAN single point, 26 runs: from 5 s (10 atoms, 280 k-points, light settings) to 2.3 min (20 atoms, 480 k-points, spin-polarised) on 16 vCPUs, summing to 18 min.", "r²SCAN relaxation, 5 runs: from 24 s (10 atoms, 378 k-points, 5 steps) to 5.7 min (20 atoms, 480 k-points, spin-polarised, 4 steps) on 16 vCPUs, summing to 9.0 min.", "r²SCAN single point with band energies, 2 runs (20 atoms, 480 k-points, bands at 242 k-points, spin-polarised): 87 s to 4.8 min each on 16 vCPUs.", "Together these used 9.0 vCPU-hours."]}}